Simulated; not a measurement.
{"series": "H in the O vacancy + H on a nearby anion → the vacancy + H₂, in a cell of charge +2, at the vacancy that O221 leaves in a stack of amorphous HfO₂ on amorphous InGa₃Zn₂O₈, and in stacks made from the same glass, by the channel's share of In among In and Ga", "what_changes": "the channel's share of In among In and Ga, and with it the glass's own bonds and built-in field, as it rearranged when its cations were replaced. So a change between members is partly an accident of this small cell, and needn't have the sign of the mean over a film", "about": "These values are gathered from the members' own records, and the series may have further members that aren't given here. A pair of members is compared in the methods that have both. The methods disagree on it if two put it in opposite orders, each by more than any stated margin, and it's otherwise too close to tell if one is within that margin. Signs are counted likewise. A percentage is null where the mean size is within the margin. Agreement between methods doesn't show that they're right.", "quantities": [{"quantity": "the barrier from the start, in eV", "methods_and_checks": ["Plane-wave PAW DFT, with waves that fade out about a cutoff of 510 eV and end at 561, the one k-point (¼, ¼, ¼) and 0.01 eV of Gaussian smearing. A learned potential proposed each route, and r²SCAN and HSE06 each relaxed its ends and its elastic band, unless a member's note says otherwise. The other hybrids are single points on HSE06's path, and the other functionals on r²SCAN's. Each member has its own lowest route, so the partner atoms can differ, as well as what the series changes. A route has a start and an end. Each is this route's own local minimum, with the reactants or the products side by side, and their lowest form can lie well under it. Against 10 measured activation energies of H₂'s reaction with dangling bonds and of the H's loss, with zero-point terms, HSE06 was 0.35 eV off on average (16% of their size). That missed our marks, but beat predicting no change between like cases. The others' mean misses were: HISS 0.36 eV (17%), r²SCAN 0.39 eV (18%). At the Si and Ge of a channel, its barriers counted from H₂ in the gas were on average 0.33 eV too low (21%), and its energies to free an H atom 0.48 eV too high (18%). Some of the measured barriers count from H₂ dissolved in the oxide, which could move that first error by 0.1 eV (6%) either way. Those are all in Si, SiGe, SiC or SiO₂, and no other material's, passivant's or step's energy was checked."], "members": [{"member": "25%: a vacancy of O, with amorphous InGa₃Zn₂O₈", "HSE06": 0.73, "HISS": 0.86, "r²SCAN": 0.61}, {"member": "50%: a vacancy of O, with amorphous InGaZnO₄", "note": "In r²SCAN another route's start, with the reactants placed otherwise, lies 0.06 eV under this one's, so the barrier from there is that much higher. In r²SCAN another route's end, with the products placed otherwise, lies 0.06 eV under this one's, so the barrier from there is that much higher. The two paths differ in whether O131–Hf175 changes, so some of the functionals' spread may come from that.", "HSE06": 0.49, "HISS": 0.61, "r²SCAN": 0.41}, {"member": "75%: a vacancy of O, with amorphous In₃GaZn₂O₈", "note": "In r²SCAN another route's start, with the reactants placed otherwise, lies 0.55 eV under this one's, so the barrier from there is that much higher.", "HSE06": 0.56, "HISS": 0.66, "r²SCAN": 0.48}], "agreement": {"margin": 0.05, "all methods": {"on_each_member's_sign": {"agree": 3, "disagree": 0}, "on_each_pair's_order": {"agree": 2, "disagree": 0, "too_close_to_tell": 1}}, "HISS against HSE06": {"on_each_member's_sign": {"agree": 3, "disagree": 0}, "on_each_pair's_order": {"agree": 2, "disagree": 0, "too_close_to_tell": 1}, "mean_difference": 0.117, "mean_absolute_difference_as_percent_of_the_mean_size": 19.7, "mean_absolute_difference_in_changes_between_members_as_percent_of_their_mean_size": 12.5}, "r²SCAN against HSE06": {"on_each_member's_sign": {"agree": 3, "disagree": 0}, "on_each_pair's_order": {"agree": 3, "disagree": 0}, "mean_difference": -0.0933, "mean_absolute_difference_as_percent_of_the_mean_size": 15.7, "mean_absolute_difference_in_changes_between_members_as_percent_of_their_mean_size": 16.7}}}, {"quantity": "the reverse barrier, in eV", "methods_and_checks": ["Plane-wave PAW DFT, with waves that fade out about a cutoff of 510 eV and end at 561, the one k-point (¼, ¼, ¼) and 0.01 eV of Gaussian smearing. A learned potential proposed each route, and r²SCAN and HSE06 each relaxed its ends and its elastic band, unless a member's note says otherwise. The other hybrids are single points on HSE06's path, and the other functionals on r²SCAN's. Each member has its own lowest route, so the partner atoms can differ, as well as what the series changes. A route has a start and an end. Each is this route's own local minimum, with the reactants or the products side by side, and their lowest form can lie well under it. Against 10 measured activation energies of H₂'s reaction with dangling bonds and of the H's loss, with zero-point terms, HSE06 was 0.35 eV off on average (16% of their size). That missed our marks, but beat predicting no change between like cases. The others' mean misses were: HISS 0.36 eV (17%), r²SCAN 0.39 eV (18%). At the Si and Ge of a channel, its barriers counted from H₂ in the gas were on average 0.33 eV too low (21%), and its energies to free an H atom 0.48 eV too high (18%). Some of the measured barriers count from H₂ dissolved in the oxide, which could move that first error by 0.1 eV (6%) either way. Those are all in Si, SiGe, SiC or SiO₂, and no other material's, passivant's or step's energy was checked."], "members": [{"member": "25%: a vacancy of O, with amorphous InGa₃Zn₂O₈", "HSE06": 0.37, "HISS": 0.42, "r²SCAN": 0.37}, {"member": "50%: a vacancy of O, with amorphous InGaZnO₄", "note": "In r²SCAN another route's start, with the reactants placed otherwise, lies 0.06 eV under this one's, so the barrier from there is that much higher. In r²SCAN another route's end, with the products placed otherwise, lies 0.06 eV under this one's, so the barrier from there is that much higher. The two paths differ in whether O131–Hf175 changes, so some of the functionals' spread may come from that.", "HSE06": 0.26, "HISS": 0.29, "r²SCAN": 0.31}, {"member": "75%: a vacancy of O, with amorphous In₃GaZn₂O₈", "note": "In r²SCAN another route's start, with the reactants placed otherwise, lies 0.55 eV under this one's, so the barrier from there is that much higher.", "HSE06": 0.55, "HISS": 0.61, "r²SCAN": 0.55}], "agreement": {"margin": 0.05, "all methods": {"on_each_member's_sign": {"agree": 3, "disagree": 0}, "on_each_pair's_order": {"agree": 3, "disagree": 0}}, "HISS against HSE06": {"on_each_member's_sign": {"agree": 3, "disagree": 0}, "on_each_pair's_order": {"agree": 3, "disagree": 0}, "mean_difference": 0.0467, "mean_absolute_difference_as_percent_of_the_mean_size": 11.9, "mean_absolute_difference_in_changes_between_members_as_percent_of_their_mean_size": 10.3}, "r²SCAN against HSE06": {"on_each_member's_sign": {"agree": 3, "disagree": 0}, "on_each_pair's_order": {"agree": 3, "disagree": 0}, "mean_difference": 0.0167, "mean_absolute_difference_as_percent_of_the_mean_size": 4.2, "mean_absolute_difference_in_changes_between_members_as_percent_of_their_mean_size": 17.2}}}, {"quantity": "the reaction energy, in eV", "methods_and_checks": ["Plane-wave PAW DFT, with waves that fade out about a cutoff of 510 eV and end at 561, the one k-point (¼, ¼, ¼) and 0.01 eV of Gaussian smearing. A learned potential proposed each route, and r²SCAN and HSE06 each relaxed its ends and its elastic band, unless a member's note says otherwise. The other hybrids are single points on HSE06's path, and the other functionals on r²SCAN's. Each member has its own lowest route, so the partner atoms can differ, as well as what the series changes. A route has a start and an end. Each is this route's own local minimum, with the reactants or the products side by side, and their lowest form can lie well under it. Against 10 measured activation energies of H₂'s reaction with dangling bonds and of the H's loss, with zero-point terms, HSE06 was 0.35 eV off on average (16% of their size). That missed our marks, but beat predicting no change between like cases. The others' mean misses were: HISS 0.36 eV (17%), r²SCAN 0.39 eV (18%). At the Si and Ge of a channel, its barriers counted from H₂ in the gas were on average 0.33 eV too low (21%), and its energies to free an H atom 0.48 eV too high (18%). Some of the measured barriers count from H₂ dissolved in the oxide, which could move that first error by 0.1 eV (6%) either way. Those are all in Si, SiGe, SiC or SiO₂, and no other material's, passivant's or step's energy was checked."], "members": [{"member": "25%: a vacancy of O, with amorphous InGa₃Zn₂O₈", "HSE06": 0.37, "HISS": 0.43, "r²SCAN": 0.24}, {"member": "50%: a vacancy of O, with amorphous InGaZnO₄", "note": "In r²SCAN another route's start, with the reactants placed otherwise, lies 0.06 eV under this one's, so the barrier from there is that much higher. In r²SCAN another route's end, with the products placed otherwise, lies 0.06 eV under this one's, so the barrier from there is that much higher. The two paths differ in whether O131–Hf175 changes, so some of the functionals' spread may come from that.", "HSE06": 0.23, "HISS": 0.32, "r²SCAN": 0.1}, {"member": "75%: a vacancy of O, with amorphous In₃GaZn₂O₈", "note": "In r²SCAN another route's start, with the reactants placed otherwise, lies 0.55 eV under this one's, so the barrier from there is that much higher.", "HSE06": 0.02, "HISS": 0.05, "r²SCAN": -0.07}], "agreement": {"margin": 0.05, "all methods": {"on_each_member's_sign": {"agree": 2, "disagree": 0, "too_close_to_tell": 1}, "on_each_pair's_order": {"agree": 3, "disagree": 0}}, "HISS against HSE06": {"on_each_member's_sign": {"agree": 2, "disagree": 0, "too_close_to_tell": 1}, "on_each_pair's_order": {"agree": 3, "disagree": 0}, "mean_difference": 0.06, "mean_absolute_difference_as_percent_of_the_mean_size": 29.0, "mean_absolute_difference_in_changes_between_members_as_percent_of_their_mean_size": 17.1}, "r²SCAN against HSE06": {"on_each_member's_sign": {"agree": 2, "disagree": 0, "too_close_to_tell": 1}, "on_each_pair's_order": {"agree": 3, "disagree": 0}, "mean_difference": -0.117, "mean_absolute_difference_as_percent_of_the_mean_size": 56.5, "mean_absolute_difference_in_changes_between_members_as_percent_of_their_mean_size": 11.4}}}]}